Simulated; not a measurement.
{"formula": "K2GeF6", "space_group": "P6_3mc", "property": "spin–orbit splittings at the band edges", "method": {"name": "r²SCAN with spin–orbit coupling", "program": "dft", "known_error": "In our tests on 11 semiconductors with no atom heavier than tellurium, r²SCAN's split-off energies were typically 5% under the measured ones (in Carrier and Wei, arXiv:cond-mat/0403409), while its gaps are usually too narrow, and its spin splittings have had only one test against measurement (Sakano et al., arXiv:1205.3005)."}, "notes": ["The bands, and so the gap, were made self-consistent with spin–orbit coupling, with no atom moved.", "The remaining notes are on the crystal's structure and ground state.", "The gap of a halide in r²SCAN is typically 25 to 35% too narrow, by our tests."], "values": {"r²SCAN_gap_without_the_coupling_eV": 7.33, "r²SCAN_gap_with_the_coupling_eV": 7.32, "valence_top_at": "Γ", "conduction_bottom_at": "Γ", "valence_spin_splitting_meV": 0, "valence_spin_splitting_coefficient_α_eV_Å": "under 0.05", "conduction_spin_splitting_meV": 0, "conduction_spin_splitting_coefficient_α_eV_Å": "under 0.05"}, "structure": {"cell": {"a": 5.696, "c": 9.26}, "sites": [["K", "2a", 0, 0, 0], ["K", "2b", "1/3", "2/3", 0.2237], ["Ge", "2b", "1/3", "2/3", 0.8402], ["F", "6c", 0.1811, 0.8189, 0.7327], ["F", "6c", 0.4817, 0.5183, 0.9546]], "relaxed_in": "r²SCAN", "starting_structure": "a calculated one from the Materials Project"}, "ground_state": {"method": "r²SCAN", "program": "dft", "energy_above_hull_meV_per_atom": 0, "magnetic_order": "none"}, "notes_on_the_results": {"notes": ["Without the coupling, neither edge is a threefold level that lies clear of the other bands, so no split-off energy is given.", "Spins at the valence edge: the band's two branches lie within 1 meV of each other. Near Γ they have no splitting that is linear in k, or one with a coefficient under 0.05 eV Å.", "Spins at the conduction edge: the band's two branches lie within 1 meV of each other. Near Γ they have no splitting that is linear in k, or one with a coefficient under 0.05 eV Å."]}, "run_times": {"this_property": ["r²SCAN+SOC single point with band energies (18 atoms, 48 k-points, with a search for the band edges over many further k-points): 44 s on 16 vCPUs (AMD EPYC)."]}}